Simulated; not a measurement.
{"formula": "Ba6Pb2NF", "space_group": "Fm-3m", "property": "plasma frequency and Fermi velocity", "method": {"name": "r²SCAN+rVV10", "program": "The DFT code and BoltzTraP2 26.3.1", "known_error": "In our tests on 28 metals, its plasma frequencies missed the measured ones by 13% in the median and were mostly too high, most of all in the magnets Fe and FeSn, at 1.7 and 2.6 times the measured."}, "notes": ["BoltzTraP2 interpolated the bands from 1059 irreducible k-points. The sums over the Fermi surface are at 300 K, without spin–orbit coupling. The plasma frequency is Drude's, unscreened. All electrons are taken to have one mean free path λ, which isn't calculated. Correlations that make electrons heavier are left out."], "caution": "Some of these results are doubtful; see the notes after them.", "structure": {"cell": {"a": 11.029}, "sites": [["Ba", "24e", 0.2424, 0, 0], ["Pb", "8c", 0.25, 0.25, 0.25], ["N", "4a", 0, 0, 0], ["F", "4b", 0.5, 0.5, 0.5]], "relaxed_in": "r²SCAN+rVV10", "starting_structure": "a calculated one from the Alexandria database"}, "values": {"plasma_frequency_eV": 0.46, "rms_fermi_velocity_1e5_m_per_s": 3.96, "resistivity_times_mean_free_path_1e-16_ohm_m2": null}, "ground_state": {"method": "r²SCAN+rVV10", "program": "dft", "energy_above_hull_meV_per_atom": 0, "magnetic_order": "none"}, "notes_on_the_results": {"notes": ["On their own k-mesh, these sums have 0.018 states per eV and atom at the Fermi level.", "The resistivity times λ is 1000 × 10⁻¹⁶ Ω m² in all directions. A product of over 999 isn't given as a value, since it is only rough, and the k-mesh's noise can make it far too low.", "In this method it has few carriers, whose number rests on a slight overlap of the bands, so these figures are only rough.", "The remaining notes are on the crystal's structure and ground state.", "The ground state's bands, in r²SCAN+rVV10, touch or overlap only slightly, and that functional can close a real gap."]}, "run_times": {"this_property": ["r²SCAN+rVV10 single point with band energies, 2 runs (10 atoms, 5×5×5 k-mesh): 14 s (bands at 35 k-points) and 15 s (bands at 16 k-points) on 4 vCPUs (Intel Xeon).", "r²SCAN+rVV10 single point with band energies, 9 runs (10 atoms, 5×5×5 k-mesh): from 8 s (bands at 320 k-points) to 23 s (bands at 1,059 k-points) on 16 vCPUs, summing to 2.3 min.", "BoltzTraP2, band interpolation and Boltzmann transport, 6 runs (10 atoms, 11 bands): from 3 s (16 irreducible k-points) to 20 s (1,059 irreducible k-points) on 4 vCPUs (Intel Xeon), summing to 38 s.", "Together these used 41 vCPU-minutes."]}}